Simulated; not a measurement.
{"formula": "La5Nb2O12", "space_group": "C2/m", "property": "a calculation that gave no result", "of": {"calculation": "the phonons' Boltzmann equation", "settings": {"functional": "r2SCAN", "temperature": 300, "grain": 100}}, "method": {"name": "the phonons' Boltzmann equation, for the crystal as relaxed in r²SCAN", "program": "dft"}, "notes": ["The remaining notes are on the crystal's structure and ground state.", "r²SCAN can choose the wrong magnetic order, or give one to a crystal that really has none."], "caution": "The crystal's structure or ground state is in some doubt; see the notes after the results.", "structure": {"cell": {"a": 12.962, "b": 6.118, "c": 7.857, "beta": 107.49}, "sites": [["La", "2a", 0, 0, 0], ["La", "4i", 0.3078, 0, 0.1408], ["La", "4i", 0.3085, 0, 0.6691], ["Nb", "4h", 0, 0.2334, 0.5], ["O", "4i", 0.0016, 0, 0.6853], ["O", "4i", 0.4989, 0, 0.6723], ["O", "8j", 0.1561, 0.2496, 0.0789], ["O", "8j", 0.1577, 0.261, 0.5776]], "relaxed_in": "r²SCAN", "starting_structure": "a calculated one from the Alexandria database"}, "ground_state": {"method": "r²SCAN", "program": "dft", "energy_above_hull_meV_per_atom": 13, "magnetic_order": "antiferromagnetic"}, "notes_on_the_results": {"notes": ["The conductivity isn't settled, since in 2 of the first 2 pairs of displaced supercells the electrons settled with other magnetic moments than the crystal's at rest.", "The remaining notes are on the crystal's structure and ground state.", "Where a spin is spread over several atoms, as here, the gap in r²SCAN was typically about half of HSE06's in our tests."]}, "run_times": {"this_calculation": ["Drawing of randomly displaced supercells: 3 s on 4 vCPUs (AMD EPYC).", "r²SCAN single point, 4 runs (spin-polarised): from 93 s (114 atoms, 2×2×2 k-mesh) to 3.5 min (190 atoms, 4 k-points) on 16 vCPUs (AMD EPYC), summing to 9.2 min.", "Together these used 2.5 vCPU-hours."]}}